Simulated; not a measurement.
{"formula": "TiNiRhGa", "space_group": "F-43m", "property": "magnetic ground state among collinear orders", "method": {"name": "r²SCAN", "program": "dft", "known_error": "On metals of V to Ni other than oxides and halides in our tests, it told rightly whether a magnet has a net moment or is an antiferromagnet in 82 of 96, made strong magnets' net moments 14% too large on average, and gave moments to 13 of 22 that have no magnetic order. Its competing phases and elements may have used any of our builds. Put on one zero, their energies agreed within 0.13 meV per atom in nine of ten, but about one magnetic run in fifty ended in another state."}, "notes": ["The moments are spins alone, and a site's is that within a sphere whose radius is about 0.4 of its atom's shortest bond.", "Plain r²SCAN's moments in the antiferromagnetic metals that we tested were about right where the measured ones are large, but 1 to 2 μB too high where those are about 2 μB or less. Plain r²SCAN also gives moments, small or large, to many metals that have no magnetic order."], "caution": "Some of these results are doubtful; see the notes after them.", "structure": {"cell": {"a": 5.984}, "sites": [["Ti", "4a", 0, 0, 0], ["Ni", "4c", 0.25, 0.25, 0.25], ["Rh", "4d", 0.75, 0.75, 0.75], ["Ga", "4b", 0.5, 0.5, 0.5]], "relaxed_in": "r²SCAN", "starting_structure": "a calculated one from the Open Quantum Materials Database"}, "values": {"magnetic_order": "antiferromagnetic", "kind_of_order_is_decided_in_this_method": true, "net_moment_μB_per_formula_unit": 0.0, "site_moments_μB": {"Ti": [0.06, -0.06], "Ni": [0.61, -0.61], "Rh": [0.03, -0.03]}, "list_of_orders": [{"order": "the ground state's order (spins opposed in half of the Ni–Ni pairs at 4.23 Å)", "energy_meV_per_magnetic_atom": -40}, {"order": "no moments", "energy_meV_per_magnetic_atom": 0}]}, "ground_state": {"method": "r²SCAN", "program": "dft", "energy_above_hull_meV_per_atom": 53}, "notes_on_the_results": {"notes": ["By their coarse meshes of k-points, the list's energies can be several meV off.", "Spins are opposed in half of the Ni–Ni pairs at 4.23 Å and in all at 5.98 Å. The spins form alternating (111) layers, 3.5 Å apart.", "This is the lowest state found from nine collinear starts. The list's distances and energies, per Ni, are from rougher runs with fewer k-points, on the structure relaxed from parallel spins. With the two compared states relaxed and with the full k-points, this state lies 43 meV per Ni below the state without moments."]}}